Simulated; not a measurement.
{"formula": "K3PuO4(OH)2·2H2O", "space_group": "P2_1/c", "property": "relaxed structure and formation energy", "method": {"name": "r²SCAN+U (U = 1 eV on Pu)", "program": "dft", "known_error": "On 18 oxides and halides of Np and Pu in our tests, each left out of the fit of its elements' energies, it missed measured formation enthalpies by 0.04 eV per atom on average, but, partly against estimated enthalpies, it put some halides 0.05 to 0.27 too low."}, "notes": ["A learned potential took the relaxation's first steps, and DFT finished it. No distortion of lower symmetry was looked for, except any that an order of spins or orbitals brings, so the crystal may be unstable against one.", "The values with spin–orbit coupling rest on a further run, with no atom moved and the spins started along c. All the others leave it out.", "The hull is built from a list of measured and predicted phases of these elements, in the same method. Most of those were relaxed by a learned potential and then loosely by DFT, which in a few left the potential's cell as it was.", "The energies of the metals with a U, and of O₂, F₂ and Cl₂, each have a shift that is fitted to measured formation enthalpies.", "The density takes Pu's mass number as 244.", "The formation energy leaves out zero-point energy, which matters with so much hydrogen.", "A label such as K1 counts that element's sites, in the structure's order.", "The formation energy is relative to bcc K, Pu's fitted energy, O₂'s fitted energy and H₂ molecules.", "The relaxed crystal is itself among the listed phases, one from the Materials Project.", "The moments on plutonium are the spins alone, without the orbital moment, which opposes the spin and is usually as large or larger. The real moments on plutonium, and their order, may be quite different, or they may vanish.", "Plutonium has no stable isotope, so this crystal is radioactive.", "The formation energy isn't corrected for spin–orbit coupling.", "In our tests on NpO₂ and PuO₂, the gap in r²SCAN+U was 0.9 to 1.4 eV too narrow (against the measured gaps in McCleskey et al., J. Appl. Phys. 113, 013515, 2013).", "With spin–orbit coupling a gap in r²SCAN+U is usually too narrow, so it needn't be nearer the real one than the gap without.", "r²SCAN+U can choose the wrong magnetic order, or give one to a crystal that really has none."], "caution": "Some of these results are doubtful; see the notes after them.", "structure": {"cell": {"a": 7.77, "b": 8.33, "c": 7.693, "beta": 119.34}, "sites": [["K", "2a", 0, 0, 0], ["K", "4e", 0.4123, 0.1955, 0.4589], ["Pu", "2c", 0, 0, 0.5], ["O", "4e", 0.1329, 0.1944, 0.5782], ["O", "4e", 0.1707, 0.5649, 0.9038], ["O", "4e", 0.2242, 0.6043, 0.32], ["O", "4e", 0.4455, 0.5026, 0.6881], ["H", "4e", 0.1903, 0.7149, 0.3315], ["H", "4e", 0.3626, 0.5404, 0.5474], ["H", "4e", 0.4307, 0.5376, 0.3019]], "relaxed_in": "r²SCAN+U (U = 1 eV on Pu)", "before_relaxation": {"source": "a calculated one from the Materials Project", "space_group": "P2_1/c", "cell": {"a": 7.768, "b": 8.296, "c": 7.666, "beta": 119.39}, "sites": [["K", "2a", 0, 0, 0], ["K", "4e", 0.4138, 0.1947, 0.459], ["Pu", "2c", 0, 0, 0.5], ["O", "4e", 0.1351, 0.1955, 0.5778], ["O", "4e", 0.1711, 0.5683, 0.9034], ["O", "4e", 0.2223, 0.6042, 0.3189], ["O", "4e", 0.4472, 0.5018, 0.6871], ["H", "4e", 0.1897, 0.716, 0.3319], ["H", "4e", 0.3624, 0.5395, 0.5457], ["H", "4e", 0.4282, 0.5384, 0.3021]]}}, "values": {"formation_energy_eV_per_atom": -1.709, "energy_above_hull_meV_per_atom": 0, "band_gap_eV": 2.49, "gap_is_direct": false, "least_direct_gap_eV": 2.57, "density_g_per_cm3": 3.79, "volume_Å3_per_atom": 12.06, "magnetic_order": "ferromagnetic", "kind_of_order_is_decided_in_this_method": false, "net_moment_μB_per_formula_unit": 1.0, "band_gap_with_spin_orbit_eV": 2.01, "dimensions_of_bonding": 3, "is_polar": false, "nearest_neighbours_Å": {"O–H": 0.97, "Pu–O": 1.86, "K–O": 2.7}, "neighbours": {"K1": "8 O at 2.70 to 3.03 Å", "K2": "9 O at 2.74 to 3.17 Å [1 more O at 3.65 Å]", "Pu": "6 O (2 at 1.86, 2 at 1.89 and 2 at 2.38 Å) [PuO₆ octahedron, uneven bonds]", "O1 and O2": "1 Pu at 1.86 to 1.89 Å and 3 K at 2.70 to 3.07 Å", "O3": "1 H at 0.97 Å, 1 Pu at 2.38 Å and 2 K at 2.84 and 2.99 Å", "O4": "2 H at 0.99 and 1.00 Å (106° apart) and 5 K at 2.77 to 3.17 Å", "H1 and H3": "1 O at 0.97 to 0.99 Å, facing 1 O at 1.77 to 1.94 Å (O–H···O 169 to 172°)", "H2": "1 O at 1.00 Å, facing 1 O at 1.63 Å (O–H···O 179°)"}, "shortest_distances_of_other_pairs_Å": {"K–K": 3.47, "K–Pu": 3.74}, "lowest_mixture_of_other_formulas": [{"formula": "KOH·H2O", "space_group": "P2_1/c", "share_of_atoms": 0.5, "formation_energy_eV_per_atom": -1.351, "structure_is_from": "the Materials Project"}, {"formula": "K2Pu2O7", "space_group": "P-1", "share_of_atoms": 0.306, "formation_energy_eV_per_atom": -2.598, "structure_is_by_analogy": true}, {"formula": "KOH·2H2O", "space_group": "Fdd2", "share_of_atoms": 0.15, "formation_energy_eV_per_atom": -1.271, "structure_is_from": "the Materials Project"}, {"formula": "KO3", "space_group": "I4/mcm", "share_of_atoms": 0.044, "formation_energy_eV_per_atom": -0.781, "structure_is_from": "the Materials Project"}], "energy_above_that_mixture_meV_per_atom": -14}, "notes_on_the_results": {"notes": ["The lowest orders that were compared lie within 1 meV per magnetic atom of each other, so in this method the crystal would order only below about 10 K, if at all, unless other pairs of spins couple more strongly.", "Another structure of this formula, one from the Materials Project in space group P2_1/c too but with its atoms arranged differently, lies 18 meV per atom above the crystal.", "The magnetic order is undecided, since the lowest states are too close to rank with confidence.", "The gap depends on the order: in r²SCAN+U and on the same k-points, another state, with opposed spins and no net moment, has a gap that is 0.08 eV wider.", "Occupations of the f shells' natural orbitals, out of 1 for each spin, with U = 1 eV on Pu: Pu, majority 0.99, 0.60, 0.58, 0.27, 0.26, 0.22, 0.19 and minority 0.52, 0.49, 0.24, 0.21, 0.20, 0.19, 0.00. These 5f orbitals are found without spin–orbit coupling, which would mix them, so the real states are combinations of them.", "The electrons with a U may settle in several states, and this is the lowest that a search found in this cell.", "The band gap runs from the top of the valence bands at the zone-boundary point k = (0.5, 0, 0) in the minority spin to the bottom of the conduction bands at Γ in the other. The least direct gap within one spin lies at the zone-boundary point k = (0.5, 0, 0). Here k is in the reciprocal axes of the conventional cell."]}, "run_times": {"relaxation_and_ground_state": ["The learned potential PET-OMat, first guess at the structure, which DFT may not use (36 atoms): 13 s on 4 vCPUs (AMD EPYC).", "r²SCAN+U single point, 16 runs (spin-polarised): from 14 s (36 atoms, 3×3×3 k-mesh, light settings) to 1.7 min (36 atoms, 90 k-points) on 16 vCPUs (AMD EPYC), summing to 9.4 min.", "r²SCAN+U single point (36 atoms, 3×3×3 k-mesh, light settings): 23 s on 4 vCPUs (AMD EPYC).", "r²SCAN+U search for the lowest filling of the orbitals, 2 runs (36 atoms, 8 k-points, spin-polarised, light settings): 31 to 36 s each on 4 vCPUs (AMD EPYC).", "r²SCAN+U relaxation (36 atoms, 3×3×3 k-mesh, spin-polarised, 8 steps): 2.6 min on 16 vCPUs (AMD EPYC).", "r²SCAN+U single point with band energies, 4 runs (36 atoms, spin-polarised): from 36 s (16 k-points, bands at 17 k-points) to 91 s (90 k-points, bands at 99 k-points) on 16 vCPUs (AMD EPYC), summing to 4.5 min.", "r²SCAN+U+SOC single point with band energies, 2 runs (36 atoms, 16 k-points): 3.4 min (bands at 17 k-points) and 29 min (with a search for the band edges over many further k-points) on 16 vCPUs (AMD EPYC).", "Together these used 13 vCPU-hours."]}}